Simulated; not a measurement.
{"material": "amorphous InGaZnO₄", "defect": "Pb in place of Ga", "method": "These results are calculated by density functional theory, in the hybrid HSE06 unless a key names another functional. The film is modelled by 6 periodic cells, with no surface, which were chosen from 8 for a low energy and a wide gap. First the learned potential PET-MAD-S 1.6 quenched them from the melt at about 60 K/ps, with springs to keep hot anions from pairing. r²SCAN then aged each by keeping whichever of over 100 local disturbances lowered it, and r²SCAN+rVV10 relaxed it to zero stress. Plain r²SCAN then relaxed its atoms once more. Each site is a random Ga atom of a cell. The film only relaxes about the defect, and isn't melted or annealed with it, so an impurity that was there during growth may be bonded otherwise. Our plane-wave PAW DFT code relaxed each charge at fixed volume and spin, first in r²SCAN (500 eV) from distorted starts and from the neighbouring charges' structures, and then in HSE06 (450 eV) from the best of those, at the k-point (¼, ¼, ¼), with Γ too for the band edges. Spin–orbit coupling and zero-point motion are left out. Charged cells have Kumagai and Oba's correction, and vertical levels that of Gake et al., both in our own code, with the film's dielectric constants from perturbation theory in r²SCAN, at Γ in one to three of its cells.", "known_error": "In our tests, mostly on vacancies, H and main-group guests in oxides and nitrides, a site's thermodynamic level in HSE06 moved by 0.05 eV in VASP at the same structures (root mean square), by 0.2 in a cell four times as large, and by 0.2 with 60% more starts, which moved a mean of six sites by 0.1. Most hardly moved, and a few by 1 eV or more. Those starts moved HSE06's vertical levels by 0.4 eV, and formation energies in both HSE06 and r²SCAN by 0.2, apart from two sites in Si₃N₄. Where we compared them, HSE06's gaps of such cells lay from about 1.5 eV under measured ones (SiO₂ and AlN) to about 1 over (Nb₂O₅), so whether a level near an edge is in a real film's gap isn't settled.", "check_against_measurements": "In HSE06, eleven vertical levels in amorphous oxides were 0.9 eV from measured absorption, photoemission and detrapping energies (root mean square), which misses our bar of 0.6, though an absorption also has the attraction that these leave out. The error in a change was 1.2 eV, against 2.1 for predicting none. HSE06's thermodynamic levels in two silicate glasses failed against redox potentials in melts: under 80% of pairs were in order, and changes were worse than predicting none. A melt compensates each charge and these cells don't, and the errors follow the defect's charge, by about 1 eV for each unit.", "definitions": "A level is the Fermi level at which two relaxed charges are equal in energy, whatever barrier lies between them. A vertical level keeps the atoms of its first charge, and has no attraction between electron and hole. Each method's edges are its own highest filled and lowest empty levels of the same cell with nothing added. They can be tail states, and they and the film's own traps can lie on the miscoordinated atoms that a fast quench leaves. U is the level at which a charge gains an electron less that at which it loses one. It is given only at sites where every carrier is on or beside the defect, and the spin on the Pb changes in both steps with no bond between anions made or broken, so its mean needn't be the difference of the mean levels. A carrier counts as spread if under about half of it lies in a sphere of 15 atoms' volume. So small a cell can't hold a shallow, hydrogen-like state. A state with no unpaired electron is spin-restricted. Each method has its own state of each charge, which is the lowest that it found, except that one with a spread carrier has to be 0.7 eV lower to count, and one with a carrier trapped elsewhere 0.5 eV. Charges that weren't tried can be lower, as the film itself can trap further carriers. A bond is any contact within 0.45 Å of the covalent radii's sum that no third atom bridges at over 80°. Formation energies have the Fermi level at the method's own valence edge, and exchange atoms with fcc Pb and α-Ga. They leave out what the glass itself gained, where undoing the defect shows a gain. If the Pb held all the change, its formal valence would be the charge plus 3.", "charges_tried": ["+1", "0", "−1"], "sites": 6, "levels": [{"charges": "+1/0", "above_valence_edge_in_hse06_ev": {"mean": 2.27, "standard_deviation": 0.25, "sites": 6}, "below_conduction_edge_in_hse06_ev": {"mean": 0.42, "standard_deviation": 0.25, "sites": 6}, "above_valence_edge_by_site_in_hse06_ev": [2.61, 2.14, 2.45, 1.92, 2.19, 2.34], "above_valence_edge_in_r2scan_ev": {"mean": 1.22, "standard_deviation": 0.24, "sites": 6}}, {"charges": "0/−1", "above_valence_edge_in_hse06_ev": {"mean": 1.73, "standard_deviation": 0.19, "sites": 6}, "below_conduction_edge_in_hse06_ev": {"mean": 0.96, "standard_deviation": 0.25, "sites": 6}, "above_valence_edge_by_site_in_hse06_ev": [1.96, 1.72, 1.54, 1.47, 1.88, 1.81], "above_valence_edge_in_r2scan_ev": {"mean": 0.92, "standard_deviation": 0.13, "sites": 6}}, {"charges": "+1/−1", "above_valence_edge_in_hse06_ev": {"mean": 2.0, "standard_deviation": 0.19, "sites": 6}, "below_conduction_edge_in_hse06_ev": {"mean": 0.69, "standard_deviation": 0.22, "sites": 6}, "above_valence_edge_by_site_in_hse06_ev": [2.28, 1.93, 2.0, 1.69, 2.03, 2.07], "above_valence_edge_in_r2scan_ev": {"mean": 1.07, "standard_deviation": 0.18, "sites": 6}}], "vertical_levels": [{"from_charge": "+1", "to_charge": "0", "above_valence_edge_in_hse06_ev": {"mean": 3.06, "sites": 1}, "below_conduction_edge_in_hse06_ev": {"mean": -0.28, "sites": 1}, "above_valence_edge_by_site_in_hse06_ev": [null, null, null, 3.06, null, null], "notes_on_hse06": ["At 5 of the 6 sites there is no value, as a carrier lay away from the defect, the orbital nearest the gap wasn't the defect's, the changed state wasn't found on it, or a calculation failed. The mean leaves such sites out.", "At 1 of the 6 sites it lies within the conduction band."]}, {"from_charge": "0", "to_charge": "+1", "above_valence_edge_in_hse06_ev": {"mean": 0.73, "standard_deviation": 0.27, "sites": 6}, "below_conduction_edge_in_hse06_ev": {"mean": 1.96, "standard_deviation": 0.32, "sites": 6}, "above_valence_edge_by_site_in_hse06_ev": [0.9, 0.76, 0.89, 0.18, 0.79, 0.87]}, {"from_charge": "0", "to_charge": "−1", "above_valence_edge_in_hse06_ev": {"mean": 2.79, "standard_deviation": 0.23, "sites": 6}, "below_conduction_edge_in_hse06_ev": {"mean": -0.1, "standard_deviation": 0.25, "sites": 6}, "above_valence_edge_by_site_in_hse06_ev": [3.07, 2.81, 2.79, 2.39, 2.75, 2.96], "notes_on_hse06": ["At 5 of the 6 sites it lies within the conduction band."]}, {"from_charge": "−1", "to_charge": "0", "above_valence_edge_in_hse06_ev": {"mean": 0.73, "standard_deviation": 0.14, "sites": 6}, "below_conduction_edge_in_hse06_ev": {"mean": 1.96, "standard_deviation": 0.22, "sites": 6}, "above_valence_edge_by_site_in_hse06_ev": [0.72, 0.59, 0.85, 0.59, 0.94, 0.7]}], "u_by_charge_in_hse06_ev": {"0": {"mean": -0.54, "standard_deviation": 0.21, "sites": 6}}, "states_in_hse06": [{"charge": "+1", "sites_where_it_is_the_lowest_of_the_charges_tried_somewhere_in_the_gap": 6, "sites_by_unpaired_electrons": {"0": 6}, "bonds_of_the_added_Pb": {"O": {"mean_number": 5.3, "mean_length_angstrom": 2.14}}, "formation_energy_in_r2scan_ev": {"mean": 2.39, "standard_deviation": 0.32, "sites": 6}}, {"charge": "0", "sites_by_where_its_carriers_lie": {"on or beside the defect": 6}, "sites_where_it_is_the_lowest_of_the_charges_tried_somewhere_in_the_gap": 0, "sites_by_unpaired_electrons": {"1": 6}, "sites_by_element_with_most_spin": {"Pb": 4, "O": 2}, "spin_on_the_added_Pb_where_the_state_has_unpaired_electrons": {"mean": 0.26, "standard_deviation": 0.02, "sites": 6}, "bonds_of_the_added_Pb": {"O": {"mean_number": 4.7, "mean_length_angstrom": 2.25}}, "formation_energy_in_r2scan_ev": {"mean": 3.61, "standard_deviation": 0.17, "sites": 6}}, {"charge": "−1", "sites_by_where_its_carriers_lie": {"on or beside the defect": 6}, "sites_where_it_is_the_lowest_of_the_charges_tried_somewhere_in_the_gap": 6, "sites_by_unpaired_electrons": {"0": 6}, "bonds_of_the_added_Pb": {"O": {"mean_number": 3.3, "mean_length_angstrom": 2.3}, "In": {"mean_number": 0.2, "mean_length_angstrom": 2.87}}, "formation_energy_in_r2scan_ev": {"mean": 4.53, "standard_deviation": 0.2, "sites": 6}}], "film": {"cells": 6, "atoms_in_a_cell": {"Ga": 15, "In": 15, "O": 60, "Zn": 15}, "atoms_of_all_its_cells_by_number_of_bonds_in_r2scan": {"Ga": {"4": 48, "5": 37, "6": 5}, "In": {"5": 43, "6": 47}, "O": {"2": 1, "3": 147, "4": 210, "5": 2}, "Zn": {"3": 1, "4": 60, "5": 28, "6": 1}}, "density_in_r2scan_rvv10_g_per_cm3": 6.09, "static_dielectric_constant_in_r2scan": 12.78, "electronic_dielectric_constant_in_r2scan": 4.14, "gap_in_hse06_ev": 2.69, "gap_in_r2scan_ev": 1.5, "cells_found_to_trap_one_hole_stably_with_nothing_added_in_hse06": "6 of 6", "level_of_that_hole_above_valence_edge_in_hse06_ev": {"mean": 0.62, "standard_deviation": 0.11, "sites": 6}, "cells_found_to_trap_one_electron_stably_with_nothing_added_in_hse06": "0 of 6"}, "run_times": ["a batch of r²SCAN relaxations in our DFT code, 98 runs (105 atoms): 16 to 704 s each on 16 vCPUs (AMD EPYC).", "a batch of r²SCAN single points in our DFT code, 6 runs (105 atoms): 10 to 14 s each on 16 vCPUs (AMD EPYC).", "a batch of HSE06 relaxations in our DFT code, 31 runs (105 atoms): 79 to 752 s each on 16 vCPUs (AMD EPYC).", "a batch of HSE06 single points in our DFT code, 12 runs (105 atoms): 35 to 958 s each on 16 vCPUs (AMD EPYC)."]}